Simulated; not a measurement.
{"formula": "Cs3SrAs2O6", "space_group": "P-3m1", "property": "plasma frequency and Fermi velocity", "method": {"name": "r²SCAN", "program": "The DFT code and BoltzTraP2 26.3.1", "known_error": "In our tests on 28 metals, its plasma frequencies missed the measured ones by 13% in the median and were mostly too high, most of all in the magnets Fe and FeSn, at 1.7 and 2.6 times the measured."}, "notes": ["BoltzTraP2 interpolated the bands from 606 irreducible k-points. The sums over the Fermi surface are at 300 K, without spin–orbit coupling. The plasma frequency is Drude's, unscreened. All electrons are taken to have one mean free path λ, which isn't calculated. Correlations that make electrons heavier are left out.", "These are the figures of the magnetic order that is given, and can change much with that order.", "The remaining notes are on the crystal's structure and ground state.", "Without a U, r²SCAN can turn an insulating oxide or halide with moments into a metal.", "r²SCAN can give a metal moments that are too large, or that the real one lacks, and can choose the wrong order."], "caution": "The crystal's structure or ground state is in some doubt; see the notes after the results.", "values": {"plasma_frequency_eV": 0.87, "rms_fermi_velocity_1e5_m_per_s": 1.21, "resistivity_times_mean_free_path_1e-16_ohm_m2": 85.1, "lowest_plasma_frequency_eV": 0.74, "highest_plasma_frequency_eV": 1.07, "resistivity_times_mean_free_path_along_best_axis_1e-16_ohm_m2": 59.4, "resistivity_times_mean_free_path_along_worst_axis_1e-16_ohm_m2": 109, "spin_polarisation_of_current_percent": -100}, "structure": {"cell": {"a": 6.316, "c": 7.781}, "sites": [["Cs", "1a", 0, 0, 0], ["Cs", "2d", "1/3", "2/3", 0.3198], ["Sr", "1b", 0, 0, 0.5], ["As", "2d", "1/3", "2/3", 0.7738], ["O", "6i", 0.1873, 0.8127, 0.6869]], "relaxed_in": "r²SCAN", "starting_structure": "a calculated one from the Alexandria database"}, "ground_state": {"method": "r²SCAN", "program": "dft", "energy_above_hull_meV_per_atom": 82, "magnetic_order": "ferromagnetic", "kind_of_order_is_decided_in_this_method": false}, "notes_on_the_results": {"notes": ["The plasma frequency is 0.74 eV in the ab plane and 1.07 along c, with a root mean square of 0.87.", "The resistivity times λ is 109 × 10⁻¹⁶ Ω m² in the ab plane and 59.4 along c, with a harmonic mean of 85.1.", "The mean plasma frequency is 0.00 eV for the majority spin and 0.87 eV for the minority spin, which add in squares. In these sums the two spins have 0.00 and 0.44 states per eV and atom. With one relaxation time, the current's spin polarisation is 100%, in favour of the minority spin.", "The remaining notes are on the crystal's structure and ground state.", "The magnetic order is undecided, since a rougher run with opposed spins, which are slight within the atomic spheres, ended near or below parallel spins and wasn't followed up.", "The ground state's Fermi level lies about 0.3 eV below a gap of about 3.4 eV, with 1 hole between them for every 12 atoms."]}, "run_times": {"this_property": ["r²SCAN single point with band energies, 7 runs (12 atoms, 448 k-points, spin-polarised): from 12 s (bands at 101 k-points) to 47 s (bands at 606 k-points) on 16 vCPUs, summing to 3.6 min.", "BoltzTraP2, band interpolation and Boltzmann transport, 4 runs (12 atoms, 3 bands): from 2 s (38 irreducible k-points) to 3 s (606 irreducible k-points) on 4 vCPUs (AMD EPYC), summing to 9 s.", "Together these used 59 vCPU-minutes."]}}